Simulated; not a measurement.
{"formula": "Sc3In3HfSe8", "space_group": "R-3m", "property": "lattice thermal conductivity", "of": {"temperature_K": 600}, "method": {"name": "the phonons' Boltzmann equation with three-phonon, four-phonon and isotope scattering but none by electrons, and wave-like tunnelling between branches, on forces from r²SCAN+rVV10", "program": "The DFT code, phono3py 4.13 and FourPhonon 1.3, with our own scripts for the force constants", "known_error": "In our tests near 300 K, some in PBEsol, crystals that were too anharmonic for this method or had imaginary modes came out at 0.3 to 4 times the measured value."}, "notes": ["The crystal is taken as perfectly ordered, and any mixing of its elements on one kind of site, as in a solid solution, would usually lower the conductivity, and greatly if their masses differ widely.", "Wavevectors q are in the reciprocal axes of the conventional cell.", "The values leave out spin–orbit coupling."], "caution": "Some of these results are doubtful; see the notes after them.", "structure": {"cell": {"a": 7.708, "c": 22.849}, "sites": [["Sc", "9d", 0.5, 0, 0.5], ["In", "9e", 0.5, 0, 0], ["Hf", "3b", 0, 0, 0.5], ["Se", "6c", 0, 0, 0.2334], ["Se", "18h", 0.165, 0.835, 0.5673]], "relaxed_in": "r²SCAN+rVV10", "starting_structure": "a calculated one from the Alexandria database"}, "values": {"conductivity_W_per_m_K": null}, "ground_state": {"method": "r²SCAN+rVV10", "program": "dft", "energy_above_hull_meV_per_atom": 27, "magnetic_order": "none"}, "notes_on_the_results": {"notes": ["The conductivity isn't settled, since at 600 K the calculated widths of its phonons are on average 14.6% of their frequencies, and we trust this perturbation theory only up to 8%. Without four-phonon scattering, whose calculated rates are unsure once they are so high, the mean width would be 6.7%. The fitted force constants give no imaginary phonon.", "The solution itself came to 0.48 W/(m K), as a mean over directions. That and the figures below may be far off, and count as no values. In our tests, crystals that were too anharmonic mostly came out at 0.4 to 0.9 times their measured conductivities, but CuI at 4 times. The force constants were fitted to the forces in 84 randomly displaced supercells, without the long-range forces of Born charges, for which the crystal's gap in r²SCAN+rVV10 is too narrow.", "By direction, the solution came to 0.60 W/(m K) in the plane of a and b, and 0.26 along c.", "The heat capacity is 1.57 MJ/(m³ K). In displacements as large as classical thermal motion's, the cubic forces are 29% of the harmonic ones. The strongest bonds set that figure, which says little of a loosely held atom. Over all the modes, most of which carry little heat, the phonons' widths are on average 14.6% of their frequencies, and would be 6.7% without four-phonon scattering. Four-phonon collisions make 33% of the scattering of those that carry the heat.", "Half of the heat is carried by phonons below 42 cm⁻¹, and nine tenths below 220, in a spectrum that reaches 282. Half is carried by free paths of over 1.6 nm, in modes that hold 2.0% of the heat capacity. Half is carried by phonons that are faster than 1.8 km/s, and half by those that live longer than 1.3 ps. These medians follow whichever modes still carry the heat, so more scattering can raise them. Those figures are of the mean over directions. In the worst one, half of the heat is carried by modes that hold 0.21% of the heat capacity, and the carriers' velocities have a median component that way of 1.2 km/s, and their lifetimes a median of 3.7 ps. In the best, those are 1.8%, 1.3 km/s and 0.99 ps.", "By frequency, in steps of 25 cm⁻¹ from zero, the shares of the heat are 29, 24, 9, 3, 4, 4, 5, 2, 12 and 5%, with 3% above 250. By branch, counted from the lowest at each wavevector, the first 6 carry 16, 22, 11, 1, 1 and 2%, and the other 39 together 48%.", "These are the 8 modes with the largest shares of the heat on this mesh of 441 wavevectors, each with its number of equivalent wavevectors, its frequency, speed and lifetime, and their joint share: branch 2 at q = (1/7, 0, 0), ×6, 17 cm⁻¹, 2.4 km/s, 12 ps, 7.3%; branch 2 at q = (0, 1/7, 1/3), ×6, 16 cm⁻¹, 2.0 km/s, 16 ps, 5.4%; branch 3 at q = (1/7, 0, 0), ×6, 28 cm⁻¹, 3.7 km/s, 2.7 ps, 3.9%; branch 3 at q = (0, 0, 1/3), ×2, 17 cm⁻¹, 3.4 km/s, 9.4 ps, 2.5%; branch 3 at q = (1/7, 0, 1/3), ×6, 29 cm⁻¹, 3.2 km/s, 2.5 ps, 2.3%; branch 1 at q = (1/7, 0, 0), ×6, 14 cm⁻¹, 2.0 km/s, 5.2 ps, 2.2%; branch 1 at q = (0, 1/7, 1/3), ×6, 16 cm⁻¹, 1.8 km/s, 8.2 ps, 2.2%; branch 2 at q = (1/7, 1/7, 1/3), ×12, 30 cm⁻¹, 2.1 km/s, 3.0 ps, 1.8%. The modes nearest Γ also stand for the longer waves that the mesh misses, so their shares, and those of the lowest frequencies, depend on the mesh. The four-phonon rates are sampled at random, so the lifetime and share of a mode that is scattered mostly that way can be far off.", "It would be 46% higher without four-phonon scattering, the same with one isotope of each element, and the same by relaxation times. Tunnelling between modes gives 44% of it, or 0.21 W/(m K), which is left out of the shares of the heat above. Our own correction for the longest sound waves, which phono3py's mesh samples poorly, gives 7% of the conductivity. In grains of 100 nm, whose walls scatter every phonon, it is 0.46 W/(m K), or 96% as much. That includes 0.21 W/(m K) of tunnelling, which was calculated again with the walls' scattering added to the modes' widths. Of the heat in those grains, tunnelling aside, half is carried below 53 cm⁻¹ and nine tenths below 221, and the lowest three branches carry 45%. With tunnelling, the conductivity within such a grain is 0.57 W/(m K) along a, 0.57 along b and 0.24 along c. Tunnelling isn't calculated again for the mean values without four-phonon scattering and with one isotope of each element, but is held at 0.21 W/(m K).", "By the fitted force constants, the lowest optical mode at Γ is 32 cm⁻¹, moving the atoms mostly perpendicular to c, with 97% of its kinetic energy on In; and the lowest mode of the waves that double the cell, at q = (0, 1/2, 1), is 26 cm⁻¹, with 47% of its kinetic energy on In, 42% on Se (27% on Se2 and 15% on Se1) and 11% on Sc. Under 40 cm⁻¹ the fit can be off by tens of cm⁻¹, and can hide a weak instability. A mode can be low because its atoms are heavy, so these shares needn't show which atom is held most loosely.", "At 600 K its phonons are strongly damped. Heat then also shifts their frequencies, which is left out, and can change the value by a third or more.", "As calculated, the crystal has no gap, or one of under 0.1 eV. Heat that electrons carry, which is most of a good metal's, is left out, and so is their scattering of phonons. An element's sites are numbered in the order in which the structure lists them.", "A separate calculation of its harmonic spectrum, by frozen waves, found no imaginary mode at its own wavevectors.", "The remaining notes are on the crystal's structure and ground state.", "In r²SCAN+rVV10, a gap as narrow as this crystal's is often half the real one, or less."]}, "run_times": {"this_property": ["Drawing of randomly displaced supercells: 2 s on 4 vCPUs (AMD EPYC).", "r²SCAN+rVV10 single point, 88 runs: from 28 s (45 atoms, 18 k-points) to 2.2 min (75 atoms, 24 k-points) on 16 vCPUs (AMD EPYC), summing to 89 min.", "phono3py and FourPhonon, phonon Boltzmann transport with three-phonon scattering and randomly sampled four-phonon processes, after a fit of force constants to given forces (15 atoms, 441 three-phonon q-points): 4.8 min on 16 vCPUs (AMD EPYC).", "Together these used 25 vCPU-hours."]}}